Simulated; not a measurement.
{"formula": "BiSb7Te12", "space_group": "C2/m", "property": "point defect", "of": {"defect": "interstitial Te"}, "method": {"name": "HSE06 supercell at one k-point, with the atoms held where r²SCAN+rVV10 left them after a search in PBEsol, and corrected for its size", "program": "VASP 6.6.1, with our DFT code for the band gap and the permittivities, and pydefect 0.10.1 for the correction", "known_error": "This sort of defect wasn't checked systematically, but donors' levels deeper than 0.1 eV were 0.3 eV from measured ones on average, and anion vacancies' 0.5 eV."}, "notes": ["Only its likeliest places were calculated, so a lower one may have been missed. Only the nearest neighbours are listed, so longer bonds may be left out.", "The remaining notes are on the crystal's structure and ground state.", "The ground state's band edges weren't searched for again with spin–orbit coupling, so its gap with that may be too wide. The ground state's two gaps alone don't show whether spin–orbit coupling has inverted the bands.", "Without spin–orbit coupling, the gap in r²SCAN+rVV10 of a compound of Pb, Bi or Po can be far wider than the real one, as it is in PbTe and Bi₂Te₃.", "With spin–orbit coupling a gap in r²SCAN+rVV10 is usually too narrow, unless the bands are inverted, so it needn't be nearer the real one than the gap without."], "caution": "Some of these results are doubtful; see the notes after them.", "values": {"host_band_gap_eV": 0.48, "stable_charges": [0], "further_charges_may_be_stable": true, "transition_levels": []}, "structure": {"cell": {"a": 14.898, "b": 17.192, "c": 11.474, "beta": 115.62}, "sites": [["Bi", "4i", 0.1035, 0, 0.8066], ["Sb", "4i", 0.3949, 0, 0.1879], ["Sb", "8j", 0.1004, 0.2498, 0.8055], ["Sb", "8j", 0.146, 0.375, 0.1919], ["Sb", "8j", 0.1477, 0.1257, 0.1908], ["Te", "2a", 0, 0, 0], ["Te", "2b", 0, 0.5, 0], ["Te", "4g", 0, 0.2499, 0], ["Te", "4i", 0.2198, 0, 0.6411], ["Te", "4i", 0.2852, 0, 0.3531], ["Te", "8j", 0.0341, 0.3754, 0.3547], ["Te", "8j", 0.0393, 0.1284, 0.3591], ["Te", "8j", 0.215, 0.2503, 0.6455], ["Te", "8j", 0.2491, 0.3741, -0.0004]], "relaxed_in": "r²SCAN+rVV10", "starting_structure": "an ordered model of a disordered alloy, made by putting other elements into a structure from the Materials Project or the Crystallography Open Database and relaxing it with the learned potential PET-OMat"}, "ground_state": {"method": "r²SCAN+rVV10", "program": "our DFT code", "energy_above_hull_meV_per_atom": 0, "magnetic_order": "none"}, "notes_on_the_results": {"notes": ["Charges from 0 to −2 were calculated, in a supercell of 80 atoms whose images lie 13.7 Å apart. There, at one mean-value k-point, away from Γ, VASP relaxed nine defect structures with PBEsol, and then, with r²SCAN+rVV10, the best at each charge that the defect held. A relaxation stops, often at its first step in the second functional, once it is predicted to gain under 4 meV more in the first or 8 meV in the second, and that gain is counted. One that runs out of steps may have up to 50 meV left. The size correction (after Kumagai and Oba) uses a static permittivity of 24 to over 200 by axis, from our DFT code's perturbation theory with r²SCAN. That functional gives this crystal a direct gap of only 0.34 eV, so the permittivity is a rough one, from a coarse k-mesh that avoids the points of high symmetry.", "VASP then ran HSE06 on three of the defect's structures and on the perfect cell, with the atoms held. Those are the states that were stable in r²SCAN or might become so, and the hybrid hasn't tested any other charge. The valence-band top is the perfect cell's highest level, moved by r²SCAN's step from its k-point to the true top, and the gap of 0.5 eV is HSE06's by our DFT code. These values leave out spin–orbit coupling, which narrows the ground state's gap by 0.14 eV.", "The defect is neutral at every Fermi level, with no level found in the gap. No positive state was found to be stable in the gap. No negative state was found to be stable in the gap (though the crossing (0/−2) lies only 0.13 eV inside the conduction band).", "Counting from the valence-band top, the study from r²SCAN+rVV10's energies, in the same gap, has no level in the gap.", "At a charge of 0, it has 3 Te at 2.76 to 3.24 Å, 1 Sb at 2.84 Å and 1 Bi at 3.30 Å, and one Te atom has moved 1.4 Å away from it.", "No run was made at a positive charge, since the search stops where PBEsol shows no level of the defect's own for more holes, so such a state isn't ruled out. Not every starting structure settled in the search for a distortion that traps a hole at a charge of −2, so a lower state at a charge of −1 may have been missed."]}, "run_times": {"this_property": ["Our DFT code, r²SCAN single point (40 atoms, 8 k-points): 31 s on 4 vCPUs (Intel Xeon).", "Our DFT code, r²SCAN single point (40 atoms, 36 k-points): 30 s on 16 vCPUs (AMD EPYC).", "Our DFT code, r²SCAN single point with band energies, 4 runs (40 atoms, 3×3×3 k-mesh): from 37 s (bands at 30 k-points) to 77 s (bands at 59 k-points) on 16 vCPUs (AMD EPYC), summing to 3.2 min.", "Our DFT code, r²SCAN single point with band energies (40 atoms, 18 k-points, bands at 4 k-points): 75 s on 4 vCPUs (Intel Xeon 6975P-C).", "Our DFT code, HSE06 single point with band energies (40 atoms, 4 k-points, bands at 5 k-points): 10 min on 32 vCPUs (AMD EPYC).", "Our DFT code, r²SCAN DFPT permittivity and Born charges with their ground state (40 atoms, 9 k-points): 3.4 min on one H100 GPU.", "Our DFT code, r²SCAN DFPT Γ-point phonons with their ground state (40 atoms, 9 k-points): 11 s on one H100 GPU.", "pydefect, finite-size charge corrections, 12 runs: 2 to 6 s each on 4 vCPUs, summing to 42 s.", "Its runs, timed or not, include those on the perfect crystal, and the semilocal search for the defect's structures."]}}